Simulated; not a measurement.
{"formula": "TaCo4Rh", "space_group": "F-43m", "property": "band gap", "method": {"name": "HSE06, without phonons or spin–orbit coupling", "program": "dft", "known_error": "In our tests HSE06 closed several narrow gaps, of up to 0.3 eV, and an optical one of 0.75 eV. A zero can also be false where the real crystal has a lower symmetry."}, "notes": ["The remaining notes are on the crystal's structure and ground state.", "r²SCAN puts the magnetic metals Cr, Fe and Co too low in energy beside many of their compounds, so one that has been made can seem unstable, most of all where that element is among its competing phases.", "r²SCAN can give a metal moments that are too large, or that the real one lacks, and can choose the wrong order."], "values": {"band_gap_eV": 0.0}, "structure": {"cell": {"a": 6.66}, "sites": [["Ta", "4a", 0, 0, 0], ["Co", "16e", 0.6249, 0.6249, 0.6249], ["Rh", "4c", 0.25, 0.25, 0.25]], "relaxed_in": "r²SCAN", "starting_structure": "a calculated one from the Alexandria database"}, "ground_state": {"method": "r²SCAN", "program": "dft", "energy_above_hull_meV_per_atom": 24, "band_gap_eV": 0.0, "band_gap_with_spin_orbit_eV": 0.0, "magnetic_order": "ferromagnetic"}, "notes_on_the_results": {"notes": ["Neither spin has a gap at the Fermi level in HSE06."]}, "run_times": {"this_property": ["HSE06 single point with band energies (6 atoms, 6×6×6 k-mesh, bands at 7 k-points, spin-polarised): 2.4 min on 16 vCPUs (Intel Xeon).", "HSE06 single point (6 atoms, 6×6×6 k-mesh, spin-polarised): 74 s on 16 vCPUs (Intel Xeon).", "Together these used 58 vCPU-minutes."]}}